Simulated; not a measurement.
{"formula": "TiVO4", "space_group": "P2_1/c", "property": "band gap and magnetic moments under pressure", "method": {"name": "r²SCAN+U (U = 1.4 eV on Ti and 1 eV on V), from cells of slightly less and more volume with the shape and atoms relaxed, at 0 K", "program": "dft", "known_error": "In our tests of r²SCAN on nine mostly stiff crystals without moments, the gap's dE/d ln V was on average 1.0 eV from the measured one and its dE/dP 7 meV per GPa, though a soft crystal's error per GPa can be many times that, and those tests say nothing of a magnet's slopes."}, "notes": ["The remaining notes are on the crystal's structure and ground state.", "r²SCAN+U can choose the wrong magnetic order, or give one to a crystal that really has none.", "A U can give moments to a compound with one d electron that really has none, as it does the metal SrVO₃, and VO₂, whose ions really pair."], "caution": "Some of these results are doubtful; see the notes after them.", "values": {"gap_slope_with_pressure_meV_per_GPa": -3.3, "gap_slope_with_log_volume_eV": 0.82, "least_direct_gap_slope_with_log_volume_eV": 0.35, "log_moment_slope_with_log_volume": 0.59, "hydrostatic_bulk_modulus_GPa": 249}, "structure": {"cell": {"a": 5.413, "b": 4.524, "c": 5.413, "beta": 113.52}, "sites": [["Ti", "2a", 0, 0, 0], ["V", "2d", 0.5, 0, 0.5], ["O", "4e", 0.1523, 0.1946, 0.3472], ["O", "4e", 0.3525, 0.705, 0.6488]], "relaxed_in": "r²SCAN+U (U = 1.4 eV on Ti and 1 eV on V)", "starting_structure": "a calculated one from the Alexandria database"}, "ground_state": {"method": "r²SCAN+U", "program": "dft", "energy_above_hull_meV_per_atom": 20, "band_gap_eV": 0.79, "magnetic_order": "antiferromagnetic"}, "notes_on_the_results": {"notes": ["With 2% less and more volume (steps of 0.02 in ln V), and the shape and atoms relaxed, in the same magnetic order, the pressure changes by +5.22 and −4.76 GPa, which is a bulk modulus of 249 GPa. Each 1% of volume changes a by 0.34%, b by 0.37% and c by 0.33%, and the angles too.", "The r²SCAN+U gap changes by −18 meV when squeezed and by +15 meV when stretched, so dE/d ln V is 0.82 eV and dE/dP is −3.3 meV per GPa.", "The least direct gap changes by −8 meV when squeezed and by +6 meV when stretched, so its dE/d ln V is 0.35 eV and its dE/dP is −1.4 meV per GPa.", "The integral of the spin density's size, which is 0.20 μB per atom, changes by −1.14% when squeezed and by +1.21% when stretched, so d ln m/d ln V is 0.59.", "A slope of under 1 eV in the volume is within the method's error, so even its sign is unsure.", "The remaining notes are on the crystal's structure and ground state.", "Another structure of this formula, one from Alexandria in space group C2/m, lies 15 meV per atom below the crystal."]}, "run_times": {"this_property": ["r²SCAN+U relaxation in a fixed cell, 7 runs (24 atoms, 168 k-points, spin-polarised): from 31 s (2 steps) to 71 s (4 steps) on 16 vCPUs (AMD EPYC), summing to 6.2 min.", "r²SCAN+U single point with band energies, 3 runs (24 atoms, 168 k-points, spin-polarised): from 25 s (bands at 46 k-points) to 33 s (bands at 90 k-points) on 16 vCPUs (AMD EPYC), summing to 90 s.", "Together these used 2.0 vCPU-hours."]}}